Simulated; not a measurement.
{"formula": "CaZrO3", "space_group": "Cmcm", "property": "relaxed structure and formation energy", "method": {"name": "r²SCAN", "program": "dft", "known_error": "On oxides and halides in our tests, it missed measured formation enthalpies by 0.07 eV per atom and volumes by 1% on average. Its competing phases and elements may have used any of our builds. Put on one zero, their energies agreed within 0.13 meV per atom in nine of ten, but about one magnetic run in fifty ended in another state."}, "notes": ["A learned potential took the relaxation's first steps, and DFT finished it. No distortion of lower symmetry was looked for, except any that an order of spins or orbitals brings, so the crystal may be unstable against one.", "The hull is built from a list of measured and predicted phases of these elements, in the same method. Most of those were relaxed by a learned potential and then loosely by DFT, which in a few left the potential's cell as it was.", "In our tests the cohesive energies of 22 transition metals missed by 0.4 eV per atom on average, and a compound carries its elements' errors in proportion.", "A label such as O1 counts that element's sites, in the structure's order.", "The formation energy is relative to fcc Ca, ω-Zr (lower in r²SCAN than its usual form) and O₂ molecules.", "The gap in r²SCAN is typically 20 to 30% too narrow, by our tests."], "values": {"formation_energy_eV_per_atom": -3.538, "energy_above_hull_meV_per_atom": 57, "cohesive_energy_eV_per_atom": 6.8, "band_gap_eV": 3.51, "gap_is_direct": false, "least_direct_gap_eV": 3.7, "density_g_per_cm3": 4.71, "volume_Å3_per_atom": 12.63, "magnetic_order": "none", "dimensions_of_bonding": 3, "is_polar": false, "nearest_neighbours_Å": {"Zr–O": 2.09, "Ca–O": 2.29}, "neighbours": {"Ca": "8 O (2 at 2.29, 4 at 2.55 and 2 at 2.65 Å)", "Zr": "6 O (2 at 2.09 and 4 at 2.12 Å) [ZrO₆ octahedron, angles 83 to 97°]", "O1": "2 Zr at 2.09 Å and 2 Ca at 2.29 Å", "O2": "2 Zr at 2.12 Å (97° apart) and 3 Ca (2 at 2.55 and 1 at 2.65 Å)"}, "shortest_distances_of_other_pairs_Å": {"Ca–Ca": 3.17, "Zr–Zr": 3.17, "Ca–Zr": 3.31}, "lowest_mixture_of_other_formulas": [{"formula": "Ca2ZrO4", "space_group": "Pbam", "share_of_atoms": 0.583, "formation_energy_eV_per_atom": -3.494, "structure_is_by_analogy": true}, {"formula": "Ca2Zr7O16", "space_group": "R-3", "share_of_atoms": 0.417, "formation_energy_eV_per_atom": -3.687, "structure_is_by_analogy": true}], "energy_above_that_mixture_meV_per_atom": 37}, "measured": ["Measured on CaZrO3 (perovskite type, Pnma): density 4.621 g/cm³ (X-ray cell volume).", "Measured on CaZrO3 (Pnma): formation enthalpy -1767 kJ/mol (298 K, Kubaschewski's thermochemical tables).", "Measured on CaZrO3 (Pnma): formation enthalpy -1776 kJ/mol (powder, 298.15 K, hydrofluoric acid solution calorimetry).", "Measured on CaZrO3 (Pnma): formation enthalpy -1766.9 kJ/mol (298 K).", "Measured on CaZrO3 (Pm-3m): volume 12.99 Å³/atom (diffraction)."], "structure": {"cell": {"a": 3.175, "b": 10.395, "c": 7.657}, "sites": [["Ca", "4c", 0, 0.2601, 0.25], ["Zr", "4a", 0, 0, 0], ["O", "4c", 0, 0.9196, 0.25], ["O", "8f", 0, 0.372, 0.5605]], "relaxed_in": "r²SCAN", "before_relaxation": {"source": "a calculated one from the Open Quantum Materials Database", "space_group": "Cmcm", "cell": {"a": 3.175, "b": 10.306, "c": 7.674}, "sites": [["Ca", "4c", 0, 0.2593, 0.25], ["Zr", "4a", 0, 0, 0], ["O", "4c", 0, 0.919, 0.25], ["O", "8f", 0, 0.3695, 0.5617]]}}, "notes_on_the_results": {"notes": ["Through its 8 O, Ca shares faces with 2 Ca, edges with 4 Ca and 6 Zr, and corners with 4 Zr. Through its 6 O, Zr shares edges with 6 Ca and 2 Zr, and corners with 4 Ca and 2 Zr (Zr–O–Zr 133°).", "The crystal lies 57 meV per atom above another structure of this formula, a measured one (COD 1532747) in space group Pnma. That structure has a formation energy of −3.595 eV per atom and 12.9 Å³ per atom, and is listed with 20 atoms in its primitive cell. On its own mesh of k-points, that structure's gap is 4.6 eV in r²SCAN.", "No moments survive from a start with parallel spins.", "The band gap is indirect, from Γ to the zone-boundary point k = (0, 1, 0). The least direct gap lies at the zone-boundary point k = (0, 1, 0). Here k is in the reciprocal axes of the conventional cell."]}, "run_times": {"relaxation_and_ground_state": ["The learned potential PET-MAD, first guess at the structure, which DFT may not use (10 atoms): 16 s on 4 vCPUs (AMD EPYC).", "r²SCAN single point, 2 runs (10 atoms): 13 s (80 k-points, spin-polarised) and 15 s (288 k-points) on 4 vCPUs (Intel Xeon).", "r²SCAN relaxation (10 atoms, 80 k-points, 5 steps): 14 s on 4 vCPUs (Intel Xeon).", "r²SCAN single point with band energies, 2 runs (10 atoms, 80 k-points): 8 s (bands at 8 k-points) and 14 s (bands at 99 k-points) on 4 vCPUs (Intel Xeon).", "Together these used 5.3 vCPU-minutes."]}}